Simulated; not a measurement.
{"material": "amorphous GeO₂ on Si", "family": "amorphous insulators on silicon, germanium and other cubic channels", "design": {"channel": "Si", "host": "Ge", "guest": null, "share": 0.5, "nitrogen": 0}, "what": "one periodic stack of amorphous GeO₂ and Si(001), with two interfaces", "formula": "Ge42O100Si88", "method": "A stack is periodic, with two abrupt interfaces on Si(001), and has no native oxide, interlayer, hydrogen or fixed charge. The insulator has just enough extra anions to take the electrons of the faces' cut bonds. The insulator was melted and quenched between the faces by the learned potential PET-MAD, with every mass set to 25 u, under restraints that keep the channel whole, its back bonds free of anions, the anions apart and the film unpolarised. Then r²SCAN relaxed it for up to about eight steps at one k-point, with the channel's inner planes held, and lined up the two sides by the potentials at their atoms. The insulator's edges are medians over 6 cells of the glass alone, which PET-MAD quenched and r²SCAN relaxed. They are from PBE0 with 1/ε∞ of exact exchange, in one snapshot of PET-MAD's zero-point and 300 K vibrations. The channel's edges are HSE06's at r²SCAN's lattice, with the valence edge raised as spin–orbit coupling raises r²SCAN's. The code is our DFT code, but for the channel's lattice and spin–orbit shift and the glass's ε∞, which are VASP's.", "check_against_measurements": {"summary": "This method failed its check, against internal photoemission from one group on 12 channels and photoemission from seven groups on silicon. Between channels, a change in the insulator's conduction edge over the channel's valence edge was 0.68 eV off (root mean square), where 0.5 was allowed and predicting no change gives 0.70. A change of insulator was 0.69 eV off for electrons, against 0.64, and 0.87 for holes, against 0.92. Without silica, both were about twice as far off as predicting no change. Against internal photoemission, the conduction edges of insulators other than silica lay 0.5 eV too low on silicon, on average, and 0.5 eV too high on germanium. Barriers for holes were 0.7 eV too high on average, and Al₂O₃'s and HfO₂'s on silicon 0.9 to 2.3 eV too high. Nine of the alloy channels weren't compared, SiGe among them. The channel's gap, which the barrier for electrons subtracts, is unchecked, as are the density, the permittivity and the bonds.", "properties": {}}, "caveats": ["The potential feels no long-range field, and it sets where the ions near the interface end up, and so the interface's dipole. Melting eight pairs again in r²SCAN moved their mean barriers by up to 0.7 eV, and the standard errors leave that out.", "A stack has a gap if r²SCAN gives it over 0.3 eV at its one k-point. The others are averaged in, and the mean is unsound if they are the majority.", "By our own rule, a cell is partly crystallised if its cations' strongest Bragg peak is over half a perfect crystal's. Glassy ones have 0.15 to 0.4 of it, and some lie between.", "The hybrid's gaps of these glasses can miss those of real films by about 2 eV either way. Silica's is 9.9 eV against a measured 8.9 (Afanas'ev and Stesmans, 2000)."], "this_stack": {"electron_barrier_ev": null, "hole_barrier_ev": null, "r2scan_gap_at_one_k_point_ev": 0.144}, "mean_of_all_stacks": {"electron_barrier_ev": null, "hole_barrier_ev": null, "percent_with_a_gap": 20.0}, "partly_crystallised": false, "strongest_bragg_peak_of_the_cations": 0.214, "mean_atom_of_the_channel_faces": {"bonds_to_insulator_anions": 2.062, "bonds_to_insulator_cations": 0.0, "bonds_along_the_face": 0.0, "share_with_under_four_bonds": 0.0}, "largest_force_left_ev_angstrom": 0.164, "quench_ps": 14.4, "structure_from_learned_potential": {"lattice_angstrom": [[10.88, 0.0, 0.0], [0.0, 10.88, 0.0], [0.0, 0.0, 33.808]], "sites_fractional": [["Si", 0.0314, 0.0285, 0.4036], ["Si", 0.2357, 0.2367, 0.4029], ["Si", 0.0426, 0.5135, 0.4009], ["Si", 0.2349, 0.7302, 0.4066], ["Si", 0.5133, 0.0346, 0.4062], ["Si", 0.7441, 0.2056, 0.4247], ["Si", 0.5271, 0.526, 0.3996], ["Si", 0.7308, 0.7353, 0.4039], ["Si", 0.1387, 0.3771, 0.3588], ["Si", 0.376, 0.1288, 0.3623], ["Si", 0.131, 0.8769, 0.3646], ["Si", 0.3796, 0.6341, 0.3621], ["Si", 0.6327, 0.3716, 0.3642], ["Si", 0.8727, 0.1346, 0.3681], ["Si", 0.6251, 0.885, 0.3656], ["Si", 0.8823, 0.6252, 0.3663], ["Si", 0.998, 0.253, 0.3234], ["Si", 0.2533, 0.9996, 0.3225], ["Si", 0.0014, 0.7527, 0.3239], ["Si", 0.2597, 0.506, 0.3207], ["Si", 0.503, 0.255, 0.3228], ["Si", 0.7542, 0.0052, 0.3245], ["Si", 0.5038, 0.7595, 0.3225], ["Si", 0.7537, 0.5005, 0.324], ["Si", 0.125, 0.125, 0.2816], ["Si", 0.375, 0.375, 0.2816], ["Si", 0.125, 0.625, 0.2816], ["Si", 0.375, 0.875, 0.2816], ["Si", 0.625, 0.125, 0.2816], ["Si", 0.875, 0.375, 0.2816], ["Si", 0.625, 0.625, 0.2816], ["Si", 0.875, 0.875, 0.2816], ["Si", 0.0, 0.0, 0.2414], ["Si", 0.25, 0.25, 0.2414], ["Si", 0.0, 0.5, 0.2414], ["Si", 0.25, 0.75, 0.2414], ["Si", 0.5, 0.0, 0.2414], ["Si", 0.75, 0.25, 0.2414], ["Si", 0.5, 0.5, 0.2414], ["Si", 0.75, 0.75, 0.2414], ["Si", 0.125, 0.375, 0.2011], ["Si", 0.375, 0.125, 0.2011], ["Si", 0.125, 0.875, 0.2011], ["Si", 0.375, 0.625, 0.2011], ["Si", 0.625, 0.375, 0.2011], ["Si", 0.875, 0.125, 0.2011], ["Si", 0.625, 0.875, 0.2011], ["Si", 0.875, 0.625, 0.2011], ["Si", 0.0, 0.25, 0.1609], ["Si", 0.25, 0.0, 0.1609], ["Si", 0.0, 0.75, 0.1609], ["Si", 0.25, 0.5, 0.1609], ["Si", 0.5, 0.25, 0.1609], ["Si", 0.75, 0.0, 0.1609], ["Si", 0.5, 0.75, 0.1609], ["Si", 0.75, 0.5, 0.1609], ["Si", 0.125, 0.125, 0.1207], ["Si", 0.375, 0.375, 0.1207], ["Si", 0.125, 0.625, 0.1207], ["Si", 0.375, 0.875, 0.1207], ["Si", 0.625, 0.125, 0.1207], ["Si", 0.875, 0.375, 0.1207], ["Si", 0.625, 0.625, 0.1207], ["Si", 0.875, 0.875, 0.1207], ["Si", 0.9974, 0.0, 0.0792], ["Si", 0.2486, 0.2529, 0.0809], ["Si", 0.9974, 0.5037, 0.0824], ["Si", 0.2467, 0.7533, 0.0791], ["Si", 0.4962, 0.0025, 0.0815], ["Si", 0.7481, 0.2503, 0.0804], ["Si", 0.4981, 0.502, 0.0786], ["Si", 0.7476, 0.7512, 0.0794], ["Si", 0.1231, 0.3821, 0.0433], ["Si", 0.3705, 0.1262, 0.0415], ["Si", 0.1203, 0.8785, 0.0372], ["Si", 0.3714, 0.6268, 0.0378], ["Si", 0.6217, 0.3722, 0.0391], ["Si", 0.8713, 0.125, 0.0393], ["Si", 0.6181, 0.8779, 0.0409], ["Si", 0.8735, 0.6222, 0.0408], ["Si", 0.9895, 0.2693, 0.0041], ["Si", 0.2644, 0.992, 0.9986], ["Si", 0.0138, 0.7263, 0.0002], ["Si", 0.2214, 0.5215, 0.9997], ["Si", 0.5086, 0.2298, 0.9998], ["Si", 0.7162, 0.0252, 0.0015], ["Si", 0.4717, 0.7795, 0.9996], ["Si", 0.7773, 0.4689, 0.0021], ["O", 0.2176, 0.2464, 0.9071], ["O", 0.2202, 0.3873, 0.5915], ["O", 0.9313, 0.472, 0.714], ["O", 0.4586, 0.3002, 0.567], ["O", 0.5261, 0.308, 0.4868], ["O", 0.7898, 0.1139, 0.4606], ["Ge", 0.7921, 0.7662, 0.7025], ["Ge", 0.0835, 0.1904, 0.529], ["Ge", 0.6286, 0.6382, 0.849], ["O", 0.3612, 0.8933, 0.9048], ["O", 0.4966, 0.5843, 0.825], ["O", 0.8881, 0.0102, 0.7418], ["O", 0.968, 0.6013, 0.5555], ["Ge", 0.8495, 0.5066, 0.6701], ["O", 0.7203, 0.7698, 0.7497], ["O", 0.119, 0.6253, 0.9876], ["O", 0.0114, 0.7892, 0.5005], ["Ge", 0.7075, 0.9202, 0.8686], ["O", 0.6131, 0.1272, 0.988], ["Ge", 0.3123, 0.3497, 0.5517], ["O", 0.2764, 0.8887, 0.8255], ["O", 0.9529, 0.8156, 0.7912], ["Ge", 0.2488, 0.4289, 0.6403], ["O", 0.3659, 0.8866, 0.524], ["O", 0.0066, 0.008, 0.9522], ["Ge", 0.401, 0.2455, 0.8471], ["O", 0.5043, 0.9982, 0.5882], ["O", 0.8119, 0.2435, 0.8415], ["O", 0.7646, 0.7263, 0.5229], ["O", 0.2346, 0.2414, 0.5235], ["O", 0.2539, 0.589, 0.6362], ["O", 0.1367, 0.3785, 0.6736], ["O", 0.9539, 0.7802, 0.7088], ["O", 0.6388, 0.5411, 0.8885], ["O", 0.7627, 0.6635, 0.8242], ["O", 0.2408, 0.5214, 0.8266], ["Ge", 0.9089, 0.6588, 0.5998], ["O", 0.748, 0.6263, 0.6833], ["Ge", 0.3955, 0.3881, 0.4704], ["O", 0.9717, 0.1876, 0.9026], ["O", 0.4207, 0.6878, 0.6879], ["O", 0.0638, 0.1722, 0.5803], ["Ge", 0.3314, 0.6244, 0.7263], ["O", 0.7652, 0.7976, 0.4469], ["Ge", 0.108, 0.1233, 0.928], ["O", 0.9619, 0.5619, 0.6377], ["Ge", 0.9121, 0.6679, 0.5123], ["O", 0.3367, 0.7288, 0.7658], ["O", 0.2956, 0.2752, 0.8105], ["O", 0.4426, 0.2822, 0.9594], ["Ge", 0.2868, 0.8804, 0.7736], ["O", 0.8705, 0.0016, 0.5252], ["O", 0.4424, 0.9828, 0.4456], ["O", 0.298, 0.2956, 0.4425], ["O", 0.1319, 0.1349, 0.4168], ["O", 0.5721, 0.2009, 0.6353], ["Ge", 0.7392, 0.0798, 0.5083], ["O", 0.3067, 0.1479, 0.618], ["O", 0.5548, 0.7441, 0.5552], ["Ge", 0.7952, 0.7932, 0.7938], ["Ge", 0.4045, 0.8543, 0.4747], ["O", 0.1406, 0.024, 0.8842], ["Ge", 0.1632, 0.0741, 0.6074], ["O", 0.084, 0.23, 0.9707], ["O", 0.6034, 0.1505, 0.4187], ["O", 0.5164, 0.7403, 0.9546], ["Ge", 0.4445, 0.3587, 0.7089], ["O", 0.8403, 0.869, 0.8915], ["O", 0.6355, 0.6221, 0.412], ["Ge", 0.9408, 0.2998, 0.8688], ["Ge", 0.995, 0.8876, 0.7455], ["O", 0.8855, 0.5446, 0.4807], ["Ge", 0.1071, 0.8489, 0.627], ["Ge", 0.615, 0.6071, 0.5767], ["Ge", 0.676, 0.2121, 0.8664], ["O", 0.0524, 0.3473, 0.8362], ["O", 0.7684, 0.3902, 0.6457], ["O", 0.1498, 0.9229, 0.7492], ["Ge", 0.0917, 0.4634, 0.7154], ["O", 0.9683, 0.2908, 0.5095], ["O", 0.7489, 0.6426, 0.602], ["Ge", 0.914, 0.3885, 0.4717], ["O", 0.1047, 0.0495, 0.5048], ["Ge", 0.4524, 0.7676, 0.9083], ["Ge", 0.3189, 0.3369, 0.9319], ["Ge", 0.4467, 0.8592, 0.5687], ["Ge", 0.1758, 0.3835, 0.8067], ["Ge", 0.8952, 0.9071, 0.9392], ["O", 0.0246, 0.4068, 0.435], ["O", 0.1349, 0.6218, 0.4179], ["O", 0.7403, 0.9018, 0.6802], ["O", 0.4009, 0.2154, 0.728], ["Ge", 0.4692, 0.0692, 0.7223], ["O", 0.394, 0.4791, 0.7401], ["O", 0.7198, 0.9156, 0.818], ["O", 0.3687, 0.6375, 0.8942], ["O", 0.6744, 0.2978, 0.9109], ["O", 0.6524, 0.0604, 0.884], ["O", 0.4008, 0.9827, 0.7596], ["O", 0.179, 0.9298, 0.584], ["O", 0.7568, 0.9506, 0.9621], ["O", 0.6048, 0.3509, 0.7058], ["Ge", 0.4558, 0.0895, 0.6284], ["O", 0.2838, 0.7846, 0.4489], ["O", 0.6936, 0.2059, 0.5376], ["O", 0.3361, 0.4598, 0.5133], ["O", 0.5285, 0.7514, 0.474], ["O", 0.2712, 0.4666, 0.9573], ["O", 0.5081, 0.5693, 0.614], ["O", 0.7798, 0.3387, 0.4467], ["O", 0.5886, 0.7876, 0.875], ["O", 0.0886, 0.0064, 0.6487], ["O", 0.3936, 0.0991, 0.8655], ["O", 0.6392, 0.4762, 0.5459], ["O", 0.9399, 0.7666, 0.9603], ["Ge", 0.9878, 0.947, 0.4932], ["O", 0.3896, 0.3836, 0.6609], ["O", 0.1725, 0.6029, 0.7186], ["Ge", 0.6709, 0.8067, 0.4898], ["O", 0.3766, 0.7994, 0.6115], ["O", 0.633, 0.9571, 0.5061], ["Ge", 0.7423, 0.4443, 0.9129], ["O", 0.3907, 0.3864, 0.8816], ["O", 0.9785, 0.9557, 0.4417], ["O", 0.7899, 0.1674, 0.6822], ["O", 0.446, 0.5028, 0.4394], ["O", 0.6254, 0.0667, 0.736], ["O", 0.3672, 0.8832, 0.9924], ["Ge", 0.3969, 0.6621, 0.6369], ["Ge", 0.6789, 0.2734, 0.6665], ["O", 0.8882, 0.4383, 0.8921], ["O", 0.2386, 0.0574, 0.9575], ["O", 0.7283, 0.5144, 0.959], ["Ge", 0.3725, 0.5358, 0.8546], ["O", 0.1273, 0.3811, 0.7586], ["O", 0.5563, 0.2619, 0.8352], ["Ge", 0.2825, 0.9803, 0.8681], ["Ge", 0.5839, 0.3263, 0.5351], ["Ge", 0.7613, 0.0351, 0.7095], ["O", 0.9521, 0.8098, 0.6089], ["O", 0.8818, 0.367, 0.9906], ["O", 0.4465, 0.011, 0.6744]]}, "structure_after_r2scan": {"lattice_angstrom": [[10.88, 0.0, 0.0], [0.0, 10.88, 0.0], [0.0, 0.0, 33.808]], "sites_fractional": [["Si", 0.0311, 0.0211, 0.4015], ["Si", 0.2327, 0.2313, 0.4013], ["Si", 0.0427, 0.5136, 0.4003], ["Si", 0.2341, 0.7315, 0.4044], ["Si", 0.5155, 0.033, 0.4042], ["Si", 0.7514, 0.1837, 0.4236], ["Si", 0.5214, 0.5268, 0.4013], ["Si", 0.7287, 0.7328, 0.4051], ["Si", 0.137, 0.3753, 0.3588], ["Si", 0.3731, 0.1241, 0.3618], ["Si", 0.1309, 0.8735, 0.3618], ["Si", 0.3788, 0.6326, 0.361], ["Si", 0.6157, 0.3829, 0.3595], ["Si", 0.8731, 0.1286, 0.3658], ["Si", 0.6257, 0.8812, 0.366], ["Si", 0.8812, 0.6256, 0.3677], ["Si", 0.9982, 0.2523, 0.323], ["Si", 0.2523, 0.9984, 0.3213], ["Si", 0.9989, 0.7493, 0.3233], ["Si", 0.2578, 0.5035, 0.3205], ["Si", 0.4979, 0.2491, 0.3219], ["Si", 0.7519, 0.0013, 0.3239], ["Si", 0.5045, 0.7584, 0.3224], ["Si", 0.7562, 0.5024, 0.324], ["Si", 0.125, 0.125, 0.2816], ["Si", 0.375, 0.375, 0.2816], ["Si", 0.125, 0.625, 0.2816], ["Si", 0.375, 0.875, 0.2816], ["Si", 0.625, 0.125, 0.2816], ["Si", 0.875, 0.375, 0.2816], ["Si", 0.625, 0.625, 0.2816], ["Si", 0.875, 0.875, 0.2816], ["Si", 0.0, 0.0, 0.2414], ["Si", 0.25, 0.25, 0.2414], ["Si", 0.0, 0.5, 0.2414], ["Si", 0.25, 0.75, 0.2414], ["Si", 0.5, 0.0, 0.2414], ["Si", 0.75, 0.25, 0.2414], ["Si", 0.5, 0.5, 0.2414], ["Si", 0.75, 0.75, 0.2414], ["Si", 0.125, 0.375, 0.2011], ["Si", 0.375, 0.125, 0.2011], ["Si", 0.125, 0.875, 0.2011], ["Si", 0.375, 0.625, 0.2011], ["Si", 0.625, 0.375, 0.2011], ["Si", 0.875, 0.125, 0.2011], ["Si", 0.625, 0.875, 0.2011], ["Si", 0.875, 0.625, 0.2011], ["Si", 0.0, 0.25, 0.1609], ["Si", 0.25, 0.0, 0.1609], ["Si", 0.0, 0.75, 0.1609], ["Si", 0.25, 0.5, 0.1609], ["Si", 0.5, 0.25, 0.1609], ["Si", 0.75, 0.0, 0.1609], ["Si", 0.5, 0.75, 0.1609], ["Si", 0.75, 0.5, 0.1609], ["Si", 0.125, 0.125, 0.1207], ["Si", 0.375, 0.375, 0.1207], ["Si", 0.125, 0.625, 0.1207], ["Si", 0.375, 0.875, 0.1207], ["Si", 0.625, 0.125, 0.1207], ["Si", 0.875, 0.375, 0.1207], ["Si", 0.625, 0.625, 0.1207], ["Si", 0.875, 0.875, 0.1207], ["Si", 0.9978, 0.9986, 0.079], ["Si", 0.25, 0.2507, 0.0804], ["Si", 0.9993, 0.5, 0.0817], ["Si", 0.2494, 0.7488, 0.0795], ["Si", 0.4951, 0.0025, 0.0815], ["Si", 0.7542, 0.245, 0.0803], ["Si", 0.5005, 0.4993, 0.079], ["Si", 0.7479, 0.7498, 0.0797], ["Si", 0.1205, 0.3727, 0.0417], ["Si", 0.3715, 0.1254, 0.0398], ["Si", 0.1212, 0.8729, 0.0386], ["Si", 0.3708, 0.6194, 0.0375], ["Si", 0.6279, 0.3692, 0.0408], ["Si", 0.8732, 0.119, 0.0367], ["Si", 0.6132, 0.8729, 0.0417], ["Si", 0.8742, 0.6212, 0.0405], ["Si", 0.9895, 0.2637, 0.9993], ["Si", 0.2613, 0.9858, 0.9997], ["Si", 0.0182, 0.7214, 0.0005], ["Si", 0.2192, 0.5125, 0.9999], ["Si", 0.5191, 0.2292, 0.0011], ["Si", 0.712, 0.015, 0.0018], ["Si", 0.4657, 0.776, 0.0004], ["Si", 0.7795, 0.4666, 0.0027], ["O", 0.3026, 0.2186, 0.9041], ["O", 0.2171, 0.3549, 0.5895], ["O", 0.9298, 0.4431, 0.7126], ["O", 0.4622, 0.2728, 0.564], ["O", 0.5302, 0.2955, 0.484], ["O", 0.7768, 0.085, 0.4583], ["Ge", 0.7751, 0.7352, 0.7039], ["Ge", 0.0898, 0.1588, 0.5253], ["Ge", 0.6171, 0.6178, 0.8524], ["O", 0.3879, 0.9146, 0.8994], ["O", 0.4777, 0.591, 0.829], ["O", 0.873, 0.9825, 0.7403], ["O", 0.9647, 0.5941, 0.5571], ["Ge", 0.8438, 0.4794, 0.6698], ["O", 0.7032, 0.7431, 0.7509], ["O", 0.1219, 0.6204, 0.9873], ["O", 0.9999, 0.7625, 0.4937], ["Ge", 0.695, 0.9001, 0.87], ["O", 0.6142, 0.1204, 0.9866], ["Ge", 0.3128, 0.318, 0.5507], ["O", 0.2547, 0.8426, 0.8247], ["O", 0.9342, 0.7937, 0.792], ["Ge", 0.2443, 0.3978, 0.6385], ["O", 0.3615, 0.8795, 0.522], ["O", 0.9605, 0.021, 0.9458], ["Ge", 0.3698, 0.2163, 0.8554], ["O", 0.4975, 0.9764, 0.5878], ["O", 0.7994, 0.2228, 0.8486], ["O", 0.7556, 0.701, 0.5221], ["O", 0.2417, 0.2095, 0.5205], ["O", 0.2485, 0.5567, 0.6315], ["O", 0.1338, 0.3508, 0.6729], ["O", 0.9364, 0.7494, 0.7102], ["O", 0.6398, 0.5045, 0.8861], ["O", 0.7484, 0.6428, 0.8257], ["O", 0.2148, 0.5328, 0.8301], ["Ge", 0.9019, 0.6503, 0.6018], ["O", 0.7373, 0.5937, 0.6842], ["Ge", 0.3958, 0.3741, 0.4701], ["O", 0.0368, 0.1847, 0.8854], ["O", 0.4158, 0.661, 0.6832], ["O", 0.0602, 0.1462, 0.5755], ["Ge", 0.3261, 0.6018, 0.722], ["O", 0.7597, 0.7904, 0.4487], ["Ge", 0.0924, 0.0954, 0.9268], ["O", 0.9502, 0.5408, 0.6368], ["Ge", 0.9053, 0.6462, 0.5129], ["O", 0.3279, 0.7036, 0.7617], ["O", 0.2913, 0.2999, 0.8197], ["O", 0.4646, 0.3056, 0.9632], ["Ge", 0.271, 0.8501, 0.7728], ["O", 0.8715, 0.98, 0.522], ["O", 0.4494, 0.9874, 0.4452], ["O", 0.2986, 0.2866, 0.4405], ["O", 0.1272, 0.1303, 0.415], ["O", 0.5667, 0.1783, 0.6323], ["Ge", 0.7385, 0.0599, 0.508], ["O", 0.3, 0.1293, 0.6148], ["O", 0.5473, 0.728, 0.5504], ["Ge", 0.7767, 0.7713, 0.7953], ["Ge", 0.4035, 0.8568, 0.4727], ["O", 0.138, 0.9774, 0.8897], ["Ge", 0.1541, 0.0514, 0.6066], ["O", 0.0669, 0.2283, 0.9606], ["O", 0.6074, 0.1534, 0.4118], ["O", 0.5099, 0.7319, 0.9555], ["Ge", 0.4371, 0.3336, 0.708], ["O", 0.8301, 0.8477, 0.8914], ["O", 0.6351, 0.6164, 0.412], ["Ge", 0.9374, 0.2924, 0.8672], ["Ge", 0.9783, 0.8595, 0.746], ["O", 0.8741, 0.516, 0.4844], ["Ge", 0.105, 0.8306, 0.6344], ["Ge", 0.612, 0.5927, 0.5736], ["Ge", 0.6636, 0.1951, 0.8753], ["O", 0.016, 0.3625, 0.8283], ["O", 0.7652, 0.3611, 0.6455], ["O", 0.1333, 0.8926, 0.7487], ["Ge", 0.0904, 0.4395, 0.7144], ["O", 0.9773, 0.257, 0.5024], ["O", 0.7404, 0.6306, 0.601], ["Ge", 0.92, 0.3691, 0.4703], ["O", 0.1078, 0.0179, 0.5004], ["Ge", 0.4441, 0.7728, 0.9107], ["Ge", 0.3485, 0.3498, 0.931], ["Ge", 0.4373, 0.8416, 0.5669], ["Ge", 0.1623, 0.3898, 0.8097], ["Ge", 0.879, 0.889, 0.9391], ["O", 0.0305, 0.4099, 0.4354], ["O", 0.136, 0.6228, 0.4158], ["O", 0.7219, 0.8689, 0.6806], ["O", 0.3895, 0.1933, 0.7283], ["Ge", 0.4531, 0.0453, 0.7222], ["O", 0.3919, 0.4598, 0.7369], ["O", 0.7027, 0.8956, 0.819], ["O", 0.3348, 0.6691, 0.8936], ["O", 0.6836, 0.2773, 0.9197], ["O", 0.6425, 0.0383, 0.888], ["O", 0.3808, 0.9545, 0.7573], ["O", 0.177, 0.9048, 0.587], ["O", 0.7431, 0.9249, 0.9642], ["O", 0.5971, 0.3215, 0.7045], ["Ge", 0.4462, 0.0701, 0.6272], ["O", 0.2814, 0.7949, 0.4452], ["O", 0.7008, 0.194, 0.5342], ["O", 0.3332, 0.4346, 0.5137], ["O", 0.5218, 0.748, 0.4697], ["O", 0.2554, 0.4484, 0.9575], ["O", 0.5008, 0.5464, 0.6083], ["O", 0.7907, 0.3167, 0.4427], ["O", 0.5869, 0.7671, 0.8794], ["O", 0.0783, 0.9996, 0.6488], ["O", 0.3466, 0.0676, 0.839], ["O", 0.6382, 0.4607, 0.5429], ["O", 0.9531, 0.7622, 0.9589], ["Ge", 0.9845, 0.9222, 0.4894], ["O", 0.3858, 0.3547, 0.6591], ["O", 0.1685, 0.5804, 0.7122], ["Ge", 0.6616, 0.79, 0.4917], ["O", 0.3696, 0.7725, 0.608], ["O", 0.6291, 0.9408, 0.5087], ["Ge", 0.7435, 0.4275, 0.9169], ["O", 0.3928, 0.427, 0.8875], ["O", 0.9753, 0.9422, 0.4378], ["O", 0.7766, 0.133, 0.6801], ["O", 0.4423, 0.4956, 0.4404], ["O", 0.6099, 0.0398, 0.7352], ["O", 0.3625, 0.8785, 0.9886], ["Ge", 0.3882, 0.6344, 0.6326], ["Ge", 0.6714, 0.2454, 0.6653], ["O", 0.8913, 0.4174, 0.8975], ["O", 0.2147, 0.046, 0.9594], ["O", 0.7269, 0.5142, 0.9598], ["Ge", 0.3474, 0.5521, 0.858], ["O", 0.1378, 0.3745, 0.7592], ["O", 0.5297, 0.241, 0.8511], ["Ge", 0.2705, 0.95, 0.8636], ["Ge", 0.586, 0.3101, 0.533], ["Ge", 0.7447, 0.0044, 0.7087], ["O", 0.9453, 0.7972, 0.6127], ["O", 0.8816, 0.3651, 0.9884], ["O", 0.4347, 0.9937, 0.6733]]}, "definitions": "The barrier for holes is the channel's valence edge less the insulator's, and that for electrons is the insulator's conduction edge less the channel's. By our own rule, the glass's valence edge passes over one filled level for every 20 anions, which in oxides usually puts it 0.2 to 0.7 eV under the highest, and with nitrogen can put it further. Its conduction edge passes over up to as many empty levels that are spread over fewer than ten atoms.", "notes_on_the_results": {"why_null": "Most of this design's stacks have no gap, so charge can cross their interfaces and pin the line-up. The mean barriers are left null, as are those of each stack with no gap."}, "run_times": ["r²SCAN and HSE06 on the channel's crystal in our DFT code (8 atoms): 26 s on 16 vCPUs (Intel Xeon).", "melt, quench and vibrations of the glass with PET-MAD, 6 runs (114 atoms): 2,234 to 2,953 s each on 4 vCPUs (AMD EPYC).", "r²SCAN relaxation of the glass in our DFT code, 6 runs (114 atoms): 148 to 634 s each on 16 vCPUs (AMD EPYC, Intel Xeon).", "levels of the glass in our DFT code, once with HSE06 and twice with dielectric-dependent PBE0, 6 runs (114 atoms): 408 to 4,064 s each on 16 vCPUs (AMD EPYC, Intel Xeon).", "melt and quench of the insulator on the channel with PET-MAD, 10 runs (230 atoms): 633 to 1,561 s each on 16 vCPUs (AMD EPYC, Intel Xeon).", "r²SCAN relaxation of the stack in our DFT code, 10 runs (230 atoms): 151 to 324 s each on 16 vCPUs (AMD EPYC)."]}